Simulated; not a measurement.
{"subject": "Diffusion of W along the coincidence interface of Ir(111) with Ta-terminated WC-type TaN(0001)", "series": ["Solutes and the host's own atoms diffusing along the coincidence interface of Ir(111) with Ta-terminated WC-type TaN(0001), in which the moving element changes", "Diffusion of W along interfaces of Ir (fcc), in which the liner or cap changes"], "method": "Plane-wave PAW r²SCAN, at a cutoff of 570 eV, with no spin–orbit coupling, zero-point energy, tunnelling or entropy. The periodic cell has 187 sites and one defect, 10.9 Å from its images. Its size is fixed, as are the atoms at its second interface, 13.4 Å away through the Ir and 10.9 Å on the other side. The perfect crystal's cell has 108 sites, and meshes that are about as dense. A learned potential proposed the defect's forms and the hops between them, some of several atoms at once, from 4.5 Å into the Ir, where heights are negative, to 1.0 Å beyond the interface. The guest wasn't tried on the sites of the TaN or inside that, where it may lie lower. An optimiser of ours then relaxed on r²SCAN's forces the forms that might be lowest, and the forms and saddles of the lowest routes, aiming at 0.03 eV/Å, on 4 k-points and with a Gaussian smearing of 0.25 eV. Those runs had no spin. It passed by those of the host's hops that the potential, corrected by the case's DFT results, put about 0.3 eV or more under their route's top. For some lesser hop it found only a path that stays under the route's top, and no saddle. Hops in which atoms pass from site to site in a ring round the cell were left out. Each relaxed hop was traced from end to end, in steps that move no atom by more than about 1 Å, so a short one may have no points but its ends and its top. No frequencies were calculated. Each energy is a single point on 25 k-points, with a search for lower electronic states, extrapolated from a smearing of 0.15 eV. There the program solves a few k-points and interpolates to the rest, and the search's trials take a coarser mesh. The other methods are such single points on r²SCAN's deciding structures, on 25 k-points, scaled to their own volume of Ir: PBEsol (480 eV, lengths × 0.9959) and RPBE (480 eV, lengths × 1.011). Lengths, charges and moments are r²SCAN's. A route is a chain of hops that carries W on without end, at least partly along the named direction, and its migration barrier is its highest point over that defect's lowest form. A guest and its vacancy or extra atom travel together, within about half the cell's width, so routes on which they part are left out. Each activation energy counts from the lowest state in its own cell, so where the interface binds the mover it can have a higher one than the crystal and still carry more. An activation energy adds the cost of forming that defect from the lowest state of W in the same cell, with the host's atoms taken from or given to the perfect crystal.", "known_errors": "In random cases without a gap, a second search, twice as hard and on another potential, changed the easiest direction's value by 0.03 eV on average (2% of the mean value), and by over 0.1 eV in 4 of 32, and the other direction's by 0.02 eV on average (1% of the mean value), and by over 0.1 eV in 3 of 32. In tests, mostly of metals' grain boundaries, a new search in a cell of about twice the area changed the easiest direction's value by 0.15 eV on average (8% of the mean value), and by over 0.1 eV in 7 of 12, and the other direction's by 0.13 eV on average (6% of the mean value), and by over 0.1 eV in 3 of 11. One ordered boundary or interface at 0 K isn't a real one, which is more disordered and has many routes.", "lab_check": "This sort missed its lab check, of activation energies along wires' interfaces. Differences between liners or caps were off by 0.39 eV, or 128% of their measured size. Real liners and caps are often amorphous, and ours are crystals.", "clean_interface": {"method": "r²SCAN", "surface_cells_of_wire_and_partner": [16, 13], "angle_between_their_shortest_lattice_vectors_deg": 13.9, "wire_strain_percent": 0, "partner_principal_strains_percent": [2.7, 2.7], "wire_thickness_A": 13.4, "partner_thickness_A": 10.9, "wire_atoms_in_a_full_layer": 16, "wire_atoms_added_at_the_interface": 0, "wires_outer_layers": [{"atoms": 16, "spacing_from_the_partners_first_layer_A": 2.27}], "pairs_across_the_interface": {"Ir-N": {"shortest_A": 3.61}, "Ir-Ta": {"shortest_A": 2.5, "within_3.73_A": {"pairs_per_nm2": 52.7, "mean_A": 3.01}}}, "work_of_separation_J_m2": 6.1, "work_of_parting_one_layer_within_the_wire_J_m2": 3.76, "found_by": "learned potentials' searches over translations and the number of the wire's atoms, with the lowest forms relaxed in r²SCAN. The orientation and termination were chosen, and the interface was kept sharp."}, "doubts": ["Some of these results are doubtful; see the notes after them."], "in_the_perfect_crystal": [{"defect": "W on a site", "searched": {"PET-MAD": {"starts": 5, "forms": 1}, "r²SCAN": {"forms": 1}}, "forms": [{"form": "A", "W": {"neighbours_A": {"Ir": [2.7, 2.7, 2.7, 2.7, 2.7, 2.7, 2.7, 2.7, 2.7, 2.7, 2.7, 2.7]}, "next_atom_beyond_those_A": 3.85, "Voronoi_volume_A3": 14.0, "from_the_nearest_Ir_site_A": 0.0, "Bader_charge_e": 1.37}, "over_the_lowest_form_eV": {"r²SCAN": 0.0}}], "lowest_form_over_the_lowest_state_of_W_here_eV": {"r²SCAN": 0.0, "PBEsol": 0.0, "RPBE": 0.0}}, {"defect": "W in place of Ir, with one Ir vacancy", "searched": {"PET-MAD": {"starts": 20, "forms": 6, "paths": 12}, "r²SCAN": {"forms": 3, "paths": 2}}, "forms": [{"form": "A", "W": {"neighbours_A": {"Ir": [2.68, 2.68, 2.68, 2.68, 2.71, 2.71, 2.71, 2.72, 2.72, 2.72, 2.72, 2.76]}, "next_atom_beyond_those_A": 3.82, "Voronoi_volume_A3": 14.0, "from_the_nearest_Ir_site_A": 0.04, "Bader_charge_e": 1.38}, "emptiest_Ir_site_before_it_was_emptied": {"neighbours_A": {"Ir": [2.72, 2.72, 2.72, 2.72, 2.72, 2.72, 2.72, 2.72, 2.72, 2.72, 2.72, 2.72]}, "next_atom_beyond_those_A": 3.84, "Voronoi_volume_A3": 14.2}, "nearest_atom_to_that_site_now_A": 2.68, "W_to_that_A": 5.39, "over_the_lowest_form_eV": {"r²SCAN": 0.0}}, {"form": "B", "W": {"neighbours_A": {"Ir": [2.7, 2.7, 2.7, 2.7, 2.7, 2.7, 2.7, 2.71, 2.71, 2.71, 2.71, 2.71]}, "next_atom_beyond_those_A": 3.84, "Voronoi_volume_A3": 14.0, "from_the_nearest_Ir_site_A": 0.0, "Bader_charge_e": 1.37}, "emptiest_Ir_site_before_it_was_emptied": {"neighbours_A": {"Ir": [2.72, 2.72, 2.72, 2.72, 2.72, 2.72, 2.72, 2.72, 2.72, 2.72, 2.72, 2.72]}, "next_atom_beyond_those_A": 3.84, "Voronoi_volume_A3": 14.2}, "nearest_atom_to_that_site_now_A": 2.66, "W_to_that_A": 7.19, "over_the_lowest_form_eV": {"r²SCAN": 0.06}}, {"form": "C", "W": {"neighbours_A": {"Ir": [2.66, 2.66, 2.66, 2.66, 2.69, 2.7, 2.71, 2.73, 2.73, 2.73, 2.73]}, "next_atom_beyond_those_A": 3.78, "Voronoi_volume_A3": 14.9, "from_the_nearest_Ir_site_A": 0.05, "Bader_charge_e": 1.37}, "emptiest_Ir_site_before_it_was_emptied": {"neighbours_A": {"Ir": [2.72, 2.72, 2.72, 2.72, 2.72, 2.72, 2.72, 2.72, 2.72, 2.72, 2.72, 2.72]}, "next_atom_beyond_those_A": 3.84, "Voronoi_volume_A3": 14.2}, "nearest_atom_to_that_site_now_A": 2.67, "W_to_that_A": 2.67, "over_the_lowest_form_eV": {"r²SCAN": 0.25}}], "lowest_form_over_the_lowest_state_of_W_here_eV": {"r²SCAN": 1.58, "PBEsol": 1.82, "RPBE": 1.5}, "main_hops": [{"hop": 1, "between_forms": ["C", "C"], "atoms_that_move_A": [["W", 2.62]], "W_at_the_top": {"neighbours_A": {"Ir": [2.46, 2.47, 2.47, 2.47, 2.93, 2.93, 2.93, 2.93]}, "next_atom_beyond_those_A": 3.59, "Voronoi_volume_A3": 17.6, "Bader_charge_e": 1.36}, "top_over_its_two_ends_eV": {"r²SCAN": [3.04, 3.04]}, "top_over_the_lowest_form_eV": {"r²SCAN": 3.29}}], "lowest_route_in_any_direction": {"hops_in_a_repeat": 4, "repeat_A": 2.72, "highest_hop": 1, "migration_barrier_eV": {"r²SCAN": 3.29, "PBEsol": 3.34, "RPBE": 3.08}}}, {"defect": "W as an interstitial, or on a site beside an interstitial Ir atom", "not_calculated": "The learned potential put this defect's forms, and any routes that it found, over 1 eV above another's."}], "at_the_interface": [{"defect": "W on a site", "searched": {"PET-MAD": {"starts": 28, "forms": 12}, "r²SCAN": {"forms": 5}}, "forms": [{"form": "A", "W": {"height_A": -3.37, "neighbours_A": {"Ir": [2.68, 2.68, 2.68, 2.7, 2.7, 2.7, 2.71, 2.71, 2.71, 2.75, 2.75, 2.75]}, "next_atom_beyond_those_A": 3.87, "Voronoi_volume_A3": 14.1, "from_the_nearest_Ir_site_A": 0.04, "Bader_charge_e": 1.35}, "over_the_lowest_form_eV": {"r²SCAN": 0.0}}, {"form": "B", "W": {"height_A": -3.37, "neighbours_A": {"Ir": [2.65, 2.68, 2.68, 2.69, 2.7, 2.7, 2.71, 2.71, 2.74, 2.75, 2.75, 2.82]}, "next_atom_beyond_those_A": 3.78, "Voronoi_volume_A3": 14.2, "from_the_nearest_Ir_site_A": 0.04, "Bader_charge_e": 1.33}, "over_the_lowest_form_eV": {"r²SCAN": 0.06}}, {"form": "C", "W": {"height_A": -3.35, "neighbours_A": {"Ir": [2.67, 2.69, 2.71, 2.71, 2.71, 2.71, 2.72, 2.72, 2.73, 2.75, 2.78, 2.84]}, "next_atom_beyond_those_A": 3.81, "Voronoi_volume_A3": 14.3, "from_the_nearest_Ir_site_A": 0.02, "Bader_charge_e": 1.32}, "over_the_lowest_form_eV": {"r²SCAN": 0.11}}], "lowest_form_over_the_lowest_state_of_W_here_eV": {"r²SCAN": 0.0, "PBEsol": 0.0, "RPBE": 0.0}}, {"defect": "W in place of Ir, with one Ir vacancy", "searched": {"PET-MAD": {"starts": 292, "forms": 277, "paths": 522}, "r²SCAN": {"forms": 27, "paths": 9, "further_tops_looked_at": 4}}, "forms": [{"form": "A", "W": {"height_A": -3.4, "neighbours_A": {"Ir": [2.66, 2.66, 2.69, 2.69, 2.7, 2.72, 2.73, 2.74, 2.74, 2.75, 2.79, 2.83]}, "next_atom_beyond_those_A": 3.8, "Voronoi_volume_A3": 14.3, "from_the_nearest_Ir_site_A": 0.03, "Bader_charge_e": 1.36}, "emptiest_Ir_site_before_it_was_emptied": {"height_A": -3.46, "neighbours_A": {"Ir": [2.66, 2.66, 2.7, 2.7, 2.7, 2.71, 2.71, 2.71, 2.74, 2.74, 2.75, 2.77]}, "next_atom_beyond_those_A": 3.79, "Voronoi_volume_A3": 14.1}, "nearest_atom_to_that_site_now_A": 2.49, "W_to_that_A": 5.41, "over_the_lowest_form_eV": {"r²SCAN": 0.0}}, {"form": "B", "W": {"height_A": -3.37, "neighbours_A": {"Ir": [2.68, 2.69, 2.69, 2.7, 2.7, 2.7, 2.71, 2.71, 2.72, 2.76, 2.76, 2.77]}, "next_atom_beyond_those_A": 3.85, "Voronoi_volume_A3": 14.2, "from_the_nearest_Ir_site_A": 0.07, "Bader_charge_e": 1.34}, "emptiest_Ir_site_before_it_was_emptied": {"height_A": -1.29, "neighbours_A": {"Ta": [2.5], "Ir": [2.66, 2.66, 2.66, 2.69, 2.69, 2.7, 2.71, 2.74, 2.76]}, "next_atom_beyond_those_A": 3.48, "Voronoi_volume_A3": 14.7}, "nearest_atom_to_that_site_now_A": 2.29, "W_to_that_A": 5.9, "over_the_lowest_form_eV": {"r²SCAN": 0.06}}, {"form": "C", "W": {"height_A": -1.28, "neighbours_A": {"Ir": [2.59, 2.6, 2.62, 2.65, 2.65, 2.69, 2.72, 2.83], "Ta": [2.68]}, "next_atom_beyond_those_A": 3.21, "Voronoi_volume_A3": 15.1, "from_the_nearest_Ir_site_A": 0.17, "Bader_charge_e": 0.97}, "emptiest_Ir_site_before_it_was_emptied": {"height_A": -1.16, "neighbours_A": {"Ta": [2.52, 3.09, 3.21], "Ir": [2.65, 2.66, 2.72, 2.73, 2.74, 2.77, 2.77, 2.78, 2.82]}, "next_atom_beyond_those_A": 3.81, "Voronoi_volume_A3": 15.0}, "nearest_atom_to_that_site_now_A": 2.07, "W_to_that_A": 5.43, "over_the_lowest_form_eV": {"r²SCAN": 1.11}}, {"form": "D", "W": {"height_A": -1.29, "neighbours_A": {"Ir": [2.53, 2.6, 2.6, 2.62, 2.65, 2.66, 2.69, 2.96], "Ta": [2.83, 2.94, 3.26]}, "next_atom_beyond_those_A": 3.71, "Voronoi_volume_A3": 15.4, "from_the_nearest_Ir_site_A": 0.24, "Bader_charge_e": 0.97}, "emptiest_Ir_site_before_it_was_emptied": {"height_A": -1.16, "neighbours_A": {"Ta": [2.52, 3.09, 3.21], "Ir": [2.65, 2.66, 2.72, 2.73, 2.74, 2.77, 2.77, 2.78, 2.82]}, "next_atom_beyond_those_A": 3.81, "Voronoi_volume_A3": 15.0}, "nearest_atom_to_that_site_now_A": 1.91, "W_to_that_A": 2.91, "host_atoms_well_off_their_sites": 1, "over_the_lowest_form_eV": {"r²SCAN": 1.5}}, {"form": "E", "W": {"height_A": -1.26, "neighbours_A": {"Ir": [2.61, 2.62, 2.62, 2.66, 2.66, 2.67, 2.74, 2.77], "Ta": [2.67]}, "next_atom_beyond_those_A": 3.12, "Voronoi_volume_A3": 15.5, "from_the_nearest_Ir_site_A": 0.12, "Bader_charge_e": 0.9}, "emptiest_Ir_site_before_it_was_emptied": {"height_A": -1.1, "neighbours_A": {"Ta": [2.61, 2.84, 3.19], "Ir": [2.63, 2.66, 2.74, 2.75, 2.75, 2.76, 2.77, 2.82, 2.82]}, "next_atom_beyond_those_A": 3.72, "Voronoi_volume_A3": 15.0}, "nearest_atom_to_that_site_now_A": 2.43, "W_to_that_A": 2.84, "over_the_lowest_form_eV": {"r²SCAN": 2.01}}, {"form": "F", "W": {"height_A": -1.26, "neighbours_A": {"Ir": [2.6, 2.61, 2.62, 2.65, 2.67, 2.7, 2.75, 2.82], "Ta": [2.66, 3.23, 3.24]}, "next_atom_beyond_those_A": 3.74, "Voronoi_volume_A3": 15.8, "from_the_nearest_Ir_site_A": 0.14, "Bader_charge_e": 0.92}, "emptiest_Ir_site_before_it_was_emptied": {"height_A": -1.1, "neighbours_A": {"Ir": [2.63, 2.69, 2.69, 2.73, 2.76, 2.77, 2.78, 2.81, 2.9], "Ta": [2.71, 2.72, 3.11]}, "next_atom_beyond_those_A": 3.87, "Voronoi_volume_A3": 14.9}, "nearest_atom_to_that_site_now_A": 2.47, "W_to_that_A": 2.7, "over_the_lowest_form_eV": {"r²SCAN": 2.04}}], "lowest_form_over_the_lowest_state_of_W_here_eV": {"r²SCAN": 1.11, "PBEsol": 1.36, "RPBE": 1.06}, "main_hops": [{"hop": 1, "between_forms": ["D", "C"], "atoms_that_move_A": [["W", 2.85], ["Ir", 2.8]], "W_at_the_top": {"height_A": -1.2, "neighbours_A": {"Ir": [2.43, 2.5, 2.51, 2.54, 2.75, 2.83, 2.97], "Ta": [2.74, 2.92]}, "next_atom_beyond_those_A": 3.34, "Voronoi_volume_A3": 15.3, "Bader_charge_e": 0.96}, "top_over_its_two_ends_eV": {"r²SCAN": [1.49, 1.89]}, "top_over_the_lowest_form_eV": {"r²SCAN": 3.0}}, {"hop": 2, "between_forms": ["F", "E"], "atoms_that_move_A": [["Ir", 2.3]], "Ir_at_the_top": {"height_A": -0.94, "neighbours_A": {"Ta": [2.59, 2.64], "Ir": [2.62, 2.64], "W": [2.68]}, "next_atom_beyond_those_A": 3.01, "Voronoi_volume_A3": 18.3, "Bader_charge_e": -0.77}, "top_over_its_two_ends_eV": {"r²SCAN": [1.06, 1.09]}, "top_over_the_lowest_form_eV": {"r²SCAN": 3.1}}], "lowest_route_along_[-101]": {"highest_hop": 2, "migration_barrier_eV": {"r²SCAN": 3.1, "PBEsol": 3.14, "RPBE": 2.86}}, "lowest_route_along_[1-21]": {"highest_hop": 2, "migration_barrier_eV": {"r²SCAN": 3.1, "PBEsol": 3.14, "RPBE": 2.86}}}, {"defect": "W as an interstitial, or on a site beside an interstitial Ir atom", "not_calculated": "The learned potential put this defect's forms, and any routes that it found, over 1 eV above another's."}], "result": {"in the perfect crystal": {"carried_in_r²SCAN_by": "W in place of Ir, with one Ir vacancy", "activation_energy_eV": {"r²SCAN": 4.87, "PBEsol": 5.16, "RPBE": 4.58}}, "along [-101]": {"carried_in_r²SCAN_by": "W in place of Ir, with one Ir vacancy", "activation_energy_eV": {"r²SCAN": 4.21, "PBEsol": 4.5, "RPBE": 3.92}}, "along [1-21]": {"carried_in_r²SCAN_by": "W in place of Ir, with one Ir vacancy", "activation_energy_eV": {"r²SCAN": 4.21, "PBEsol": 4.5, "RPBE": 3.92}}, "segregation_energy_eV_negative_if_bound": {"r²SCAN": 0.16, "PBEsol": 0.13, "RPBE": 0.14}, "easiest_top_over_the_lowest_state_in_the_perfect_crystal_eV": {"r²SCAN": 4.37, "PBEsol": 4.63, "RPBE": 4.06}, "easiest_direction_less_the_perfect_crystal_eV": {"r²SCAN": -0.66, "PBEsol": -0.66, "RPBE": -0.66}, "agreement": "The methods agree on the sign. In r²SCAN, PBEsol and RPBE the activation energy is lower along the interface. They span 0.00 eV, or 0% of the largest.", "with_the_segregation_energy_counted": {"about": "That difference plus the segregation energy is the change in the activation energy of the flux of W, while it's dilute and in equilibrium with the perfect crystal. A strongly bound one soon fills its sites, and then gains less.", "easiest_direction_less_the_perfect_crystal_eV": {"r²SCAN": -0.5, "PBEsol": -0.53, "RPBE": -0.52}, "agreement": "The methods agree on the sign. In r²SCAN, PBEsol and RPBE that flux has a lower activation energy along the interface. They span 0.03 eV, or 6% of the largest."}, "log10_rates": {"about": "The common logarithm of (kT/h) exp(−E/kT), per second, with that activation energy as E. The prefactor is assumed, and entropies and correlation are left out, so it may be off by a few powers of ten.", "at_100_C": {"easiest direction": {"r²SCAN": -44.0, "PBEsol": -47.9, "RPBE": -40.1, "spread": 7.8}, "perfect crystal": {"r²SCAN": -52.9, "PBEsol": -56.8, "RPBE": -49.0, "spread": 7.8}}, "at_400_C": {"easiest direction": {"r²SCAN": -18.4, "PBEsol": -20.5, "RPBE": -16.2, "spread": 4.3}, "perfect crystal": {"r²SCAN": -23.3, "PBEsol": -25.5, "RPBE": -21.1, "spread": 4.4}}}}, "structures": {"of": "W in place of Ir, with one Ir vacancy, at the interface, relaxed in r²SCAN", "cell_A": [[10.8748, 0.0, 0.0], [-5.4374, 9.4178, 0.0], [-5.4374, 3.1393, 24.319]], "interface_at_z_A": 12.16, "symbols": "N N N N N N N N N N N N N Ta Ta Ta Ta Ta Ta Ta Ta Ta Ta Ta Ta Ta Ir Ir Ir Ir Ir Ir Ir Ir Ir Ir Ir Ir Ir Ir Ir Ir Ta Ta Ta Ta Ta Ta Ta Ta Ta Ta Ta Ta Ta N N N N N N N N N N N N N Ta Ta Ta Ta Ta Ta Ta Ta Ta Ta Ta Ta Ta N N N N N N N N N N N N N Ta Ta Ta Ta Ta Ta Ta Ta Ta Ta Ta Ta Ta Ir Ir Ir Ir Ir Ir Ir Ir Ir Ir Ir Ir Ir Ir Ir Ir Ir Ir Ir Ir Ir Ir Ir Ir Ir Ir Ir Ir Ir Ir Ir Ir Ir Ir Ir Ir Ir Ir Ir Ir Ir Ir Ir Ir Ir Ir Ir Ir Ir Ir Ir Ir Ir Ir Ir Ir Ir Ir Ir Ir Ir Ir Ir Ir Ir Ir Ir Ir Ir Ir Ir Ir Ir Ir Ir Ir Ir Ir W", "lowest_form_A": [[-4.27, 4.31, 20.46], [-6.35, 6.48, 20.42], [3.69, 3.58, 20.42], [2.5, 8.65, 20.42], [1.63, 5.77, 20.4], [0.8, 2.9, 20.42], [0.4, 10.81, 20.46], [-0.44, 7.93, 20.42], [-1.3, 5.08, 20.42], [-7.56, 11.61, 20.46], [-2.55, 10.1, 20.45], [-3.4, 7.22, 20.45], [-5.48, 9.41, 20.45], [-2.58, 3.98, 21.91], [-4.75, 5.97, 21.91], [5.28, 3.02, 21.91], [-6.69, 8.13, 21.9], [3.24, 5.23, 21.88], [-3.04, 11.8, 21.9], [-8.69, 10.31, 21.91], [1.29, 7.44, 21.88], [0.36, 4.65, 21.88], [-5.88, 11.2, 21.91], [-0.79, 9.56, 21.91], [-1.69, 6.8, 21.9], [-3.81, 8.91, 21.89], [-5.08, 3.49, 24.31], [-6.48, 5.9, 24.12], [-8.05, 8.19, 24.1], [-9.35, 10.52, 24.31], [-2.43, 3.3, 24.31], [-3.69, 5.77, 24.18], [-5.12, 8.14, 24.12], [-6.58, 10.38, 24.18], [0.36, 3.32, 24.12], [-1.06, 5.6, 24.1], [-2.48, 8.16, 24.12], [-3.82, 10.44, 24.12], [3.12, 3.53, 24.1], [1.63, 5.77, 24.04], [0.14, 8.1, 24.12], [-1.15, 10.58, 24.18], [-2.58, 3.96, 13.2], [-4.74, 5.95, 13.28], [5.29, 3.02, 13.28], [4.18, 8.12, 13.29], [3.25, 5.22, 13.32], [2.41, 2.35, 13.29], [2.16, 10.29, 13.27], [1.3, 7.43, 13.33], [0.35, 4.63, 13.31], [-0.44, 1.72, 13.27], [-0.81, 9.54, 13.3], [-1.7, 6.78, 13.29], [-3.8, 8.89, 13.29], [-4.25, 4.3, 14.72], [4.53, 6.47, 14.77], [3.7, 3.56, 14.78], [2.49, 8.64, 14.77], [1.63, 5.76, 14.79], [0.79, 2.88, 14.76], [0.4, 10.8, 14.73], [-0.44, 7.91, 14.78], [-1.31, 5.05, 14.75], [-2.12, 2.15, 14.71], [-2.55, 10.09, 14.74], [-3.41, 7.2, 14.73], [-5.47, 9.38, 14.74], [-2.56, 3.83, 16.13], [-4.66, 5.99, 16.16], [5.39, 3.09, 16.15], [-6.73, 8.18, 16.16], [3.3, 5.27, 16.18], [2.46, 2.37, 16.16], [2.06, 10.35, 16.15], [1.22, 7.45, 16.18], [0.37, 4.56, 16.17], [-5.9, 11.08, 16.15], [-0.87, 9.61, 16.16], [-1.73, 6.72, 16.16], [-3.81, 8.9, 16.16], [-4.23, 4.31, 17.59], [-6.32, 6.49, 17.6], [3.72, 3.57, 17.6], [2.48, 8.67, 17.6], [1.63, 5.76, 17.6], [0.79, 2.86, 17.59], [0.38, 10.83, 17.59], [-0.46, 7.93, 17.6], [-1.32, 5.04, 17.59], [-7.57, 11.57, 17.59], [-2.55, 10.1, 17.6], [-3.4, 7.21, 17.59], [-5.48, 9.39, 17.59], [-2.56, 3.84, 19.03], [-4.66, 6.0, 19.03], [5.39, 3.1, 19.03], [-6.73, 8.19, 19.03], [3.3, 5.28, 19.02], [-2.97, 11.8, 19.03], [-8.82, 10.36, 19.03], [1.22, 7.46, 19.02], [0.37, 4.57, 19.02], [-5.9, 11.09, 19.03], [-0.87, 9.62, 19.03], [-1.73, 6.73, 19.03], [-3.81, 8.91, 19.03], [-3.81, 8.92, 2.2], [0.28, 1.91, 2.14], [-1.12, 4.22, 2.1], [-2.5, 6.55, 2.13], [-1.05, 8.88, 2.14], [3.03, 1.81, 2.14], [1.65, 4.2, 2.1], [0.26, 6.55, 2.09], [1.66, 8.94, 2.1], [5.73, 1.83, 2.1], [4.35, 4.17, 2.12], [2.98, 6.6, 2.1], [4.36, 8.97, 2.13], [8.43, 1.88, 2.1], [7.03, 4.2, 2.09], [5.65, 6.56, 2.14], [-2.44, 8.11, 4.33], [1.63, 1.08, 4.37], [0.26, 3.46, 4.31], [-1.09, 5.79, 4.33], [0.29, 8.13, 4.33], [4.36, 1.06, 4.34], [2.98, 3.43, 4.33], [1.63, 5.78, 4.31], [2.99, 8.14, 4.34], [7.08, 1.08, 4.33], [5.71, 3.42, 4.3], [4.32, 5.78, 4.32], [-5.18, 8.14, 4.37], [-1.09, 1.1, 4.34], [-2.45, 3.44, 4.32], [-3.83, 5.78, 4.33], [-1.08, 7.37, 6.56], [-2.45, 9.74, 6.58], [1.63, 2.65, 6.59], [0.28, 5.0, 6.55], [1.63, 7.35, 6.58], [0.29, 9.72, 6.55], [4.32, 2.66, 6.55], [2.98, 5.01, 6.57], [4.34, 7.34, 6.57], [2.98, 9.73, 6.6], [7.07, 2.65, 6.53], [5.7, 4.99, 6.53], [-3.8, 7.36, 6.55], [-5.2, 9.72, 6.57], [-1.11, 2.65, 6.56], [-2.43, 5.0, 6.54], [0.26, 6.58, 8.8], [-1.11, 8.99, 8.78], [1.64, 4.2, 8.79], [2.98, 6.59, 8.8], [1.6, 8.93, 8.76], [4.36, 4.24, 8.75], [5.75, 6.57, 8.77], [4.37, 8.89, 8.76], [5.69, 1.89, 8.71], [7.1, 4.24, 8.68], [-2.42, 6.6, 8.75], [-3.8, 8.94, 8.76], [0.22, 1.83, 8.77], [-1.06, 4.21, 8.73], [1.62, 5.78, 11.17], [0.17, 8.1, 11.09], [-1.11, 10.6, 11.02], [3.07, 3.53, 11.06], [4.36, 5.87, 11.06], [2.84, 8.18, 11.08], [1.6, 10.53, 10.82], [5.79, 3.49, 10.88], [-3.7, 5.76, 10.99], [-5.13, 8.1, 11.08], [-6.64, 10.44, 10.96], [-2.43, 3.24, 10.73], [-1.06, 5.65, 11.07], [-2.45, 8.19, 11.06], [-3.86, 10.47, 11.06], [0.29, 3.36, 11.03], [2.95, 1.88, 8.76]], "top_of_the_easiest_route_A": [[-4.27, 4.31, 20.46], [-6.35, 6.48, 20.42], [3.69, 3.58, 20.42], [2.5, 8.65, 20.42], [1.63, 5.77, 20.4], [0.8, 2.9, 20.42], [0.4, 10.81, 20.46], [-0.44, 7.93, 20.42], [-1.3, 5.08, 20.42], [-7.56, 11.61, 20.46], [-2.55, 10.1, 20.45], [-3.4, 7.22, 20.45], [-5.48, 9.41, 20.45], [-2.58, 3.98, 21.91], [-4.75, 5.97, 21.91], [5.28, 3.02, 21.91], [-6.69, 8.13, 21.9], [3.24, 5.23, 21.88], [-3.04, 11.8, 21.9], [-8.69, 10.31, 21.91], [1.29, 7.44, 21.88], [0.36, 4.65, 21.88], [-5.88, 11.2, 21.91], [-0.79, 9.56, 21.91], [-1.69, 6.8, 21.9], [-3.81, 8.91, 21.89], [-5.08, 3.49, 24.31], [-6.48, 5.9, 24.12], [-8.05, 8.19, 24.1], [-9.35, 10.52, 24.31], [-2.43, 3.3, 24.31], [-3.69, 5.77, 24.18], [-5.12, 8.14, 24.12], [-6.58, 10.38, 24.18], [0.36, 3.32, 24.12], [-1.06, 5.6, 24.1], [-2.48, 8.16, 24.12], [-3.82, 10.44, 24.12], [3.12, 3.53, 24.1], [1.63, 5.77, 24.04], [0.14, 8.1, 24.12], [-1.15, 10.58, 24.18], [-2.67, 3.89, 13.28], [-4.81, 5.9, 13.25], [5.25, 2.98, 13.32], [4.1, 8.13, 13.18], [3.21, 5.21, 13.32], [2.35, 2.36, 13.3], [2.05, 10.24, 13.29], [1.07, 7.4, 13.23], [0.32, 4.58, 13.36], [-0.52, 1.74, 13.29], [-0.96, 9.53, 13.35], [-1.87, 6.69, 13.32], [-3.85, 8.88, 13.26], [-4.33, 4.28, 14.75], [4.49, 6.47, 14.73], [3.65, 3.55, 14.78], [2.42, 8.61, 14.73], [1.57, 5.76, 14.77], [0.74, 2.87, 14.79], [0.34, 10.78, 14.77], [-0.53, 7.9, 14.78], [-1.37, 5.03, 14.78], [-2.19, 2.13, 14.73], [-2.61, 10.09, 14.78], [-3.48, 7.18, 14.75], [-5.52, 9.38, 14.7], [-2.61, 3.81, 16.16], [-4.71, 5.99, 16.15], [5.35, 3.08, 16.17], [-6.78, 8.17, 16.12], [3.26, 5.27, 16.16], [2.42, 2.37, 16.17], [2.01, 10.33, 16.16], [1.17, 7.44, 16.15], [0.32, 4.55, 16.18], [-5.94, 11.07, 16.16], [-0.92, 9.61, 16.18], [-1.78, 6.71, 16.17], [-3.86, 8.89, 16.15], [-4.27, 4.3, 17.6], [-6.35, 6.48, 17.58], [3.69, 3.57, 17.6], [2.44, 8.65, 17.58], [1.6, 5.76, 17.59], [0.76, 2.86, 17.6], [0.35, 10.82, 17.61], [-0.49, 7.92, 17.6], [-1.35, 5.03, 17.6], [-7.6, 11.56, 17.6], [-2.58, 10.1, 17.61], [-3.44, 7.2, 17.6], [-5.51, 9.38, 17.59], [-2.58, 3.84, 19.04], [-4.68, 6.0, 19.03], [5.38, 3.1, 19.04], [-6.75, 8.18, 19.02], [3.28, 5.28, 19.02], [-2.99, 11.79, 19.03], [-8.83, 10.35, 19.03], [1.2, 7.45, 19.01], [0.35, 4.56, 19.02], [-5.92, 11.09, 19.03], [-0.89, 9.62, 19.04], [-1.74, 6.73, 19.03], [-3.83, 8.9, 19.03], [-3.78, 8.92, 2.2], [0.32, 1.92, 2.14], [-1.08, 4.23, 2.11], [-2.47, 6.56, 2.13], [-1.02, 8.89, 2.13], [3.06, 1.82, 2.13], [1.68, 4.22, 2.09], [0.29, 6.55, 2.09], [1.7, 8.95, 2.1], [5.77, 1.84, 2.1], [4.38, 4.18, 2.11], [3.01, 6.59, 2.09], [4.39, 8.98, 2.14], [8.47, 1.9, 2.1], [7.07, 4.21, 2.1], [5.68, 6.56, 2.14], [-2.39, 8.14, 4.35], [1.68, 1.09, 4.36], [0.33, 3.47, 4.33], [-1.03, 5.8, 4.32], [0.35, 8.15, 4.32], [4.42, 1.08, 4.32], [3.03, 3.44, 4.33], [1.68, 5.8, 4.31], [3.04, 8.14, 4.33], [7.14, 1.08, 4.31], [5.75, 3.44, 4.32], [4.38, 5.78, 4.34], [-5.12, 8.14, 4.36], [-1.02, 1.1, 4.34], [-2.39, 3.46, 4.31], [-3.77, 5.79, 4.34], [-0.99, 7.37, 6.52], [-2.38, 9.74, 6.54], [1.68, 2.68, 6.54], [0.36, 5.02, 6.6], [1.68, 7.38, 6.58], [0.33, 9.74, 6.52], [4.4, 2.7, 6.53], [3.05, 5.03, 6.59], [4.4, 7.35, 6.57], [3.06, 9.71, 6.52], [7.16, 2.68, 6.49], [5.79, 5.02, 6.55], [-3.72, 7.36, 6.55], [-5.1, 9.72, 6.56], [-1.01, 2.66, 6.54], [-2.34, 5.03, 6.55], [0.32, 6.64, 8.87], [-1.01, 9.0, 8.76], [3.08, 1.88, 8.75], [1.72, 4.21, 8.81], [3.02, 6.62, 8.82], [1.7, 8.99, 8.74], [5.76, 1.93, 8.67], [4.48, 4.3, 8.79], [5.85, 6.6, 8.79], [4.46, 8.9, 8.74], [8.52, 1.84, 8.7], [7.22, 4.26, 8.75], [-2.32, 6.66, 8.72], [-3.73, 8.94, 8.75], [0.36, 1.82, 8.82], [-0.98, 4.22, 8.76], [1.73, 5.69, 11.1], [-1.07, 8.06, 11.22], [3.3, 3.57, 11.14], [4.35, 6.06, 11.1], [2.45, 8.21, 11.22], [1.6, 10.66, 10.84], [5.98, 3.9, 11.11], [-3.38, 5.98, 11.02], [-4.92, 8.13, 11.07], [-6.62, 10.27, 11.03], [-2.24, 3.29, 10.88], [-0.85, 5.45, 11.21], [-3.52, 10.37, 11.03], [0.6, 3.19, 11.19], [-0.92, 10.71, 10.87]]}, "notes_on_the_results": {"doubts": ["For W in place of Ir, with one Ir vacancy, at the interface: the host can rebuild around it into a structure that is 1.31 eV lower in r²SCAN, at the relaxations' settings. That was set aside, so its forms here are only metastable, and a route through rebuilt ones might have a lower top."]}, "run_times": ["search for forms and paths on the learned potential PET-MAD, 17 runs (107 to 187 atoms): 2 to 2,574 s each on 8 vCPUs (AMD EPYC, AMD EPYC 9755, Intel Xeon).", "search for forms and paths on the learned potential PET-MAD, 3 runs (186 to 188 atoms): 18 to 12,814 s each on 16 vCPUs (AMD EPYC, Intel Xeon 6975P-C).", "force constants on the learned potential PET-MAD, from which DFT's optimiser starts, 17 runs (186 to 187 atoms): 60 to 395 s each on 8 vCPUs (AMD EPYC, AMD EPYC 9755, Intel Xeon).", "r²SCAN relaxations of forms, paths and saddles in the DFT code, 18 runs (186 to 187 atoms): 16 to 225 s each on one H100.", "r²SCAN single point, with a search for lower electronic states, in the DFT code, 16 runs (107 to 187 atoms): 41 to 138 s each on one H100.", "PBEsol stresses of the perfect crystal, for its lattice, in the DFT code (1 atoms): 5 s on 16 vCPUs (AMD EPYC).", "PBEsol single point, with a search for lower electronic states, in the DFT code, 6 runs (107 to 187 atoms): 23 to 48 s each on one H100.", "RPBE stresses of the perfect crystal, for its lattice, in the DFT code (1 atoms): 5 s on 16 vCPUs (AMD EPYC).", "RPBE single point, with a search for lower electronic states, in the DFT code, 6 runs (107 to 187 atoms): 23 to 60 s each on one H100.", "r²SCAN single point, with a search for lower electronic states, in the DFT code, 2 runs (108 to 187 atoms): 49 to 92 s each on one H200.", "PBEsol single point, with a search for lower electronic states, in the DFT code, 2 runs (108 to 187 atoms): 20 to 44 s each on one H200.", "RPBE single point, with a search for lower electronic states, in the DFT code, 2 runs (108 to 187 atoms): 27 to 47 s each on one H200.", "r²SCAN relaxations of forms, paths and saddles in the DFT code, 6 runs (107 to 108 atoms): 486 to 1,107 s each on 8 vCPUs (AMD EPYC 9755)."]}